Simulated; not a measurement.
{"material": "amorphous SiO₂/largely crystalline HfO₂ with an oxide layer of 50% Mo and 50% Y", "family": "dipole layers between amorphous silica and largely crystalline hafnia", "design": {"dopant": "Y", "codopant": "Mo", "share": 50}, "added_cations_1e14_per_cm2": {"Mo": 3.63, "Y": 3.63}, "method": "Learned potentials made this structure. NEP89 quenched the two films, and PET-MAD relaxed them, and then, with every mass set to 25 u, melted the middle of the stack at 5000 K, held it at 3200 K for 4.5 ps, cooled it to 1400 K in 9 ps and then to 100 K, and relaxed it. r²SCAN at 500 eV (PAW, Γ point, dipole correction) then relaxed it for up to 12 steps, towards 0.12 eV/Å. Atoms tagged 0 stayed where the potentials put them, and those tagged 2 moved as one body. The undoped stacks' and crystalline oxides' values were calculated beforehand in the DFT code, with the same PAW files. A threshold shift is the vacuum step of a blank, which is the same stack with a layer of HfO₂, less this stack's.", "check_against_measurements": "This method missed its check: for six elements, differences between mean shifts were 0.32 V off, where 0.25 was allowed and predicting no change gives 0.44. That supports a large change's direction, and not its size. The other quantities are unchecked. No measured shift was compared for Mo. Measured with Y alone, in other stacks: −0.14 V for 0.1 nm of its oxide, and −0.22 V for 0.7 nm (Zheng et al., IEEE Transactions on Electron Devices, 2022).", "limits": "There is no silicon channel, gate metal or fixed charge, and the layer was put at the interface by hand. The potentials have no explicit long-range electrostatics. PET-MAD's energies favour large dipoles more than r²SCAN's do, so it probably exaggerates differences between layers. The slab's free faces can set its gap. The melt's height is fixed by an assumed volume for each oxide, which the added thickness mostly repeats.", "note": "This is one small glass. Its step scatters from glass to glass by 0.6 to 1.2 V, depending on the layer, so only the mean of many is a prediction. A state's shares are as the DFT code divides it among the atoms, and another division would give other shares.", "zero_of_the_shifts": "The blank only adds HfO₂ to HfO₂, which should shift nothing, yet its vacuum step lies 0.26 ± 0.05 V from that of the stack with no layer, for an unknown cause. So the zero of these shifts is unsure by about that much, and those from the blank were mostly more negative than the measured ones. This layer's mean shift is negative from the blank and positive from the stack with no layer, so the calculation doesn't show which way it moves a threshold.", "threshold_shift_of_all_cells_V": {"mean": -0.226, "standard_error": 0.074, "cells": 128, "mean_from_the_stack_with_no_layer": 0.039}, "r2SCAN": {"vacuum_step_hafnia_less_silica_eV": 0.114, "slab_gap_eV": 1.574, "highest_filled_state_shares": {"Si": 0.0, "O": 0.96, "Hf": 0.04, "Mo": 0.0, "Y": 0.0}, "lowest_empty_state_shares": {"Si": 0.0, "O": 0.37, "Hf": 0.02, "Mo": 0.59, "Y": 0.01}, "threshold_shift_V": -1.719, "largest_force_left_eV_per_angstrom": 0.076, "dopants": {"Mo": {"effective_coordination_number": 4.13, "oxygen_bond_angstrom": 1.804, "share_of_its_oxygens_on_Si": 0.22, "share_of_its_oxygens_on_Hf": 0.5}, "Y": {"effective_coordination_number": 5.14, "oxygen_bond_angstrom": 2.243, "share_of_its_oxygens_on_Si": 0.22, "share_of_its_oxygens_on_Hf": 0.56}}, "Si_O_Si_bridges": 42, "oxygens_on_one_Si": 11, "O_O_bonds": 0}, "structure_from_the_learned_potentials": {"cell_angstrom": [10.5, 10.5, 30.0], "elements": "Si Si O O Si O O Si O Si Si Si O O O O Si Si O O O O Si O O O O O Si O Si O O O O O Si O Si O Si O O O O O O O O O Si O Si Si Si Si O Si O O O O O Si Si O O O O O O Si O Hf O Hf O O O O O O O O O Hf O Hf Hf O O O O O O Hf Hf O Hf Hf O O O O O O Hf Hf O Hf Hf Hf O O Hf O Hf O O Hf O Hf O O Hf Hf O Hf O O O O O O Hf O O O O Hf O Hf O O O O O O O O O O O Mo Y Y O Mo O O O Y O Mo O Mo O O O Y", "tags": "01100001000110100010110101011010010101101011100000010111000111101101010122212111112121121221121211112112222111212221222222221211222111221122111111111111111111111111111111", "positions_angstrom": [[4.136, 7.156, 6.279], [7.889, 10.32, 12.323], [7.434, 2.518, 10.728], [8.192, 3.64, 8.598], [0.783, 10.255, 5.931], [3.46, 0.611, 8.964], [5.888, 6.121, 8.498], [1.902, 5.445, 10.999], [10.328, 5.417, 7.876], [1.398, 2.364, 6.425], [1.23, 7.497, 5.85], [5.934, 6.233, 11.254], [8.471, 9.166, 11.313], [1.045, 3.868, 6.001], [2.962, 0.542, 11.683], [9.166, 0.664, 8.796], [3.33, 0.616, 7.356], [4.938, 7.411, 8.895], [5.57, 6.375, 12.752], [4.761, 0.127, 6.817], [1.03, 5.259, 15.442], [6.355, 4.53, 15.061], [5.347, 4.935, 7.476], [2.789, 8.88, 10.285], [4.253, 4.158, 8.385], [7.59, 9.682, 13.781], [7.31, 9.97, 7.032], [4.859, 2.372, 10.464], [8.731, 7.632, 10.91], [4.71, 5.647, 6.16], [8.641, 3.348, 10.112], [0.608, 2.029, 7.806], [0.932, 1.259, 5.296], [1.041, 0.38, 9.883], [3.703, 7.352, 7.838], [2.931, 4.249, 10.615], [5.804, 9.42, 7.101], [5.547, 4.792, 10.665], [9.71, 5.208, 12.257], [8.168, 1.87, 6.651], [0.034, 1.413, 9.192], [9.794, 10.191, 6.528], [7.987, 5.495, 17.51], [6.44, 0.368, 11.679], [1.351, 6.23, 9.71], [0.265, 6.257, 5.407], [1.03, 7.616, 7.48], [5.348, 8.243, 6.033], [2.071, 10.156, 6.95], [5.714, 8.797, 8.604], [7.937, 3.423, 7.024], [10.092, 2.616, 10.17], [8.584, 0.428, 7.275], [2.588, 0.018, 10.204], [4.377, 3.86, 10.008], [3.373, 7.986, 11.52], [6.418, 3.913, 6.847], [10.377, 4.962, 6.314], [2.784, 7.264, 5.423], [4.714, 7.304, 10.537], [0.865, 9.206, 12.655], [8.804, 4.661, 11.02], [9.345, 4.553, 13.684], [0.256, 6.779, 8.645], [6.123, 1.93, 11.403], [7.274, 6.913, 10.71], [2.973, 2.084, 6.726], [9.572, 7.513, 9.493], [0.846, 8.879, 5.08], [9.498, 6.828, 12.118], [8.918, 4.305, 6.069], [3.961, 5.355, 17.536], [3.476, 0.297, 24.856], [10.095, 7.294, 23.392], [5.962, 2.045, 23.092], [1.219, 7.175, 18.654], [5.959, 5.544, 23.099], [7.132, 4.68, 20.124], [9.812, 0.566, 15.904], [2.229, 9.833, 15.072], [3.204, 6.075, 18.803], [7.432, 10.484, 17.275], [0.71, 9.043, 23.1], [1.947, 7.953, 16.978], [0.708, 5.545, 23.105], [0.627, 9.494, 16.463], [1.7, 2.471, 15.653], [2.182, 2.045, 24.484], [3.143, 1.806, 17.179], [8.724, 3.793, 24.861], [8.685, 2.05, 22.896], [4.557, 2.458, 15.43], [1.822, 0.278, 17.733], [3.438, 2.052, 22.9], [4.737, 0.389, 21.282], [10.095, 3.795, 23.389], [3.576, 2.107, 20.812], [1.198, 1.257, 13.434], [0.429, 4.197, 19.674], [8.82, 1.846, 20.655], [5.96, 9.044, 23.097], [8.882, 1.051, 12.563], [4.564, 3.918, 21.231], [3.436, 9.043, 22.903], [3.473, 3.794, 24.858], [8.682, 5.544, 22.904], [2.181, 5.543, 24.489], [8.692, 1.67, 17.294], [2.327, 0.536, 20.547], [0.733, 10.315, 19.613], [2.181, 9.043, 24.487], [5.876, 0.624, 18.532], [8.724, 0.297, 24.851], [8.722, 7.294, 24.862], [7.43, 9.043, 24.485], [0.314, 5.435, 17.917], [10.098, 0.295, 23.384], [6.283, 3.793, 24.91], [3.433, 5.544, 22.902], [7.432, 2.045, 24.481], [3.472, 7.294, 24.857], [4.848, 0.295, 23.386], [6.285, 0.296, 24.91], [1.033, 3.793, 24.916], [3.275, 5.451, 20.834], [7.43, 5.543, 24.487], [6.787, 2.542, 17.644], [7.745, 9.068, 15.599], [1.035, 0.296, 24.91], [1.032, 7.296, 24.92], [6.282, 7.295, 24.913], [3.08, 4.086, 17.024], [1.991, 8.586, 19.947], [9.727, 0.972, 18.852], [4.844, 3.794, 23.385], [8.684, 9.041, 22.902], [1.198, 5.965, 20.385], [9.685, 8.239, 15.889], [0.71, 2.046, 23.097], [4.845, 7.292, 23.386], [7.087, 1.219, 20.007], [3.743, 9.182, 20.732], [4.293, 7.256, 21.195], [9.892, 3.542, 21.215], [0.757, 4.822, 11.933], [5.859, 2.652, 12.88], [9.725, 3.394, 16.214], [4.209, 6.499, 16.447], [7.66, 7.088, 15.037], [10.474, 8.792, 18.416], [7.571, 1.992, 15.132], [4.529, 0.459, 16.889], [2.66, 6.591, 11.861], [7.156, 4.281, 18.487], [9.281, 5.935, 15.676], [9.784, 2.126, 14.109], [8.888, 3.257, 18.844], [1.024, 3.871, 16.521], [4.246, 1.995, 18.884], [1.17, 2.956, 18.192], [5.782, 8.66, 15.792], [3.964, 8.852, 16.914], [2.178, 3.614, 20.51], [6.072, 2.858, 14.69], [10.043, 0.341, 21.221], [2.064, 10.227, 13.239], [3.631, 8.809, 12.85], [5.365, 4.762, 18.085], [4.825, 9.375, 18.99], [5.618, 6.704, 14.804]]}, "structure_after_r2SCAN": {"cell_angstrom": [10.5, 10.5, 30.0], "elements": "Si Si O O Si O O Si O Si Si Si O O O O Si Si O O O O Si O O O O O Si O Si O O O O O Si O Si O Si O O O O O O O O O Si O Si Si Si Si O Si O O O O O Si Si O O O O O O Si O Hf O Hf O O O O O O O O O Hf O Hf Hf O O O O O O Hf Hf O Hf Hf O O O O O O Hf Hf O Hf Hf Hf O O Hf O Hf O O Hf O Hf O O Hf Hf O Hf O O O O O O Hf O O O O Hf O Hf O O O O O O O O O O O Mo Y Y O Mo O O O Y O Mo O Mo O O O Y", "tags": "01100001000110100010110101011010010101101011100000010111000111101101010122212111112121121221121211112112222111212221222222221211222111221122111111111111111111111111111111", "positions_angstrom": [[4.136, 7.156, 6.279], [7.937, 10.36, 12.336], [7.443, 2.474, 10.674], [8.192, 3.64, 8.598], [0.783, 10.255, 5.931], [3.46, 0.611, 8.964], [5.888, 6.121, 8.498], [1.903, 5.454, 10.998], [10.328, 5.417, 7.876], [1.398, 2.364, 6.425], [1.23, 7.497, 5.85], [5.961, 6.245, 11.249], [8.497, 9.194, 11.316], [1.045, 3.868, 6.001], [2.997, 0.547, 11.662], [9.166, 0.664, 8.796], [3.33, 0.616, 7.356], [4.938, 7.411, 8.895], [5.617, 6.392, 12.746], [4.761, 0.127, 6.817], [1.076, 5.328, 15.391], [6.409, 4.625, 15.027], [5.347, 4.935, 7.476], [2.782, 8.874, 10.278], [4.253, 4.158, 8.385], [7.669, 9.724, 13.794], [7.31, 9.97, 7.032], [4.872, 2.383, 10.47], [8.739, 7.661, 10.902], [4.71, 5.647, 6.16], [8.645, 3.343, 10.111], [0.608, 2.029, 7.806], [0.932, 1.259, 5.296], [1.046, 0.38, 9.878], [3.703, 7.352, 7.838], [2.948, 4.272, 10.617], [5.804, 9.42, 7.101], [5.569, 4.805, 10.657], [9.704, 5.216, 12.254], [8.168, 1.87, 6.651], [0.035, 1.411, 9.193], [9.794, 10.191, 6.528], [8.046, 5.59, 17.52], [6.464, 0.385, 11.721], [1.355, 6.234, 9.702], [0.265, 6.257, 5.407], [1.03, 7.616, 7.48], [5.348, 8.243, 6.033], [2.071, 10.156, 6.95], [5.714, 8.797, 8.604], [7.937, 3.423, 7.024], [10.105, 2.63, 10.154], [8.584, 0.428, 7.275], [2.592, 0.013, 10.203], [4.392, 3.871, 10.017], [3.38, 7.989, 11.516], [6.418, 3.913, 6.847], [10.377, 4.962, 6.314], [2.784, 7.264, 5.423], [4.713, 7.3, 10.531], [0.911, 9.205, 12.692], [8.778, 4.643, 11.04], [9.357, 4.587, 13.69], [0.256, 6.779, 8.645], [6.142, 1.939, 11.409], [7.28, 6.949, 10.68], [2.973, 2.084, 6.726], [9.578, 7.53, 9.479], [0.846, 8.879, 5.08], [9.5, 6.833, 12.089], [8.918, 4.305, 6.069], [4.045, 5.425, 17.535], [3.519, 0.382, 24.845], [10.139, 7.379, 23.382], [6.005, 2.13, 23.081], [1.29, 7.253, 18.637], [6.003, 5.629, 23.089], [7.232, 4.761, 20.134], [9.875, 0.632, 15.888], [2.309, 9.89, 15.057], [3.263, 6.155, 18.781], [7.512, 10.563, 17.287], [0.754, 9.128, 23.089], [2.034, 8.033, 16.96], [0.752, 5.63, 23.095], [0.708, 9.566, 16.471], [1.801, 2.533, 15.61], [2.226, 2.13, 24.473], [3.207, 1.872, 17.182], [8.768, 3.878, 24.85], [8.728, 2.135, 22.886], [4.664, 2.513, 15.427], [1.886, 0.358, 17.724], [3.481, 2.137, 22.889], [4.8, 0.481, 21.261], [10.139, 3.879, 23.378], [3.633, 2.195, 20.812], [1.229, 1.264, 13.402], [0.497, 4.278, 19.639], [8.894, 1.931, 20.664], [6.004, 9.128, 23.086], [8.93, 1.098, 12.543], [4.612, 4.004, 21.215], [3.48, 9.127, 22.893], [3.517, 3.879, 24.848], [8.726, 5.628, 22.893], [2.225, 5.628, 24.478], [8.774, 1.748, 17.305], [2.388, 0.622, 20.534], [0.797, 10.386, 19.626], [2.225, 9.128, 24.477], [5.939, 0.712, 18.542], [8.768, 0.382, 24.84], [8.766, 7.379, 24.852], [7.474, 9.128, 24.474], [0.388, 5.527, 17.866], [10.142, 0.38, 23.373], [6.326, 3.878, 24.899], [3.476, 5.628, 22.892], [7.476, 2.13, 24.47], [3.516, 7.378, 24.846], [4.892, 0.38, 23.375], [6.329, 0.381, 24.899], [1.076, 3.878, 24.905], [3.326, 5.535, 20.837], [7.474, 5.628, 24.476], [6.868, 2.629, 17.636], [7.832, 9.149, 15.629], [1.079, 0.38, 24.9], [1.076, 7.381, 24.909], [6.326, 7.38, 24.902], [3.163, 4.174, 16.986], [2.07, 8.666, 19.925], [9.826, 1.073, 18.849], [4.888, 3.879, 23.374], [8.728, 9.125, 22.891], [1.248, 6.048, 20.359], [9.77, 8.306, 15.897], [0.754, 2.131, 23.086], [4.889, 7.377, 23.376], [7.169, 1.321, 19.985], [3.811, 9.265, 20.732], [4.346, 7.337, 21.176], [9.973, 3.619, 21.182], [0.746, 4.821, 11.907], [5.923, 2.717, 12.856], [9.815, 3.437, 16.204], [4.328, 6.574, 16.458], [7.74, 7.165, 15.073], [10.548, 8.874, 18.391], [7.636, 2.068, 15.116], [4.589, 0.527, 16.885], [2.652, 6.604, 11.86], [7.23, 4.365, 18.496], [9.365, 6.008, 15.721], [9.846, 2.167, 14.115], [8.958, 3.346, 18.819], [1.117, 3.937, 16.469], [4.304, 2.069, 18.877], [1.244, 3.042, 18.151], [5.867, 8.757, 15.793], [4.065, 8.911, 16.962], [2.238, 3.695, 20.472], [6.152, 2.948, 14.668], [10.1, 0.412, 21.214], [2.113, 10.247, 13.241], [3.68, 8.816, 12.827], [5.432, 4.827, 18.117], [4.907, 9.457, 18.992], [5.701, 6.817, 14.798]]}, "run_times": ["melt and quench of 2 cells with the learned potential PET-MAD, 64 runs (170 atoms): 2,051 to 5,493 s each on 4 vCPUs (AMD EPYC, Intel Xeon).", "r²SCAN relaxation, 128 runs (170 atoms): 131 to 1,350 s each on 16 vCPUs (AMD EPYC, Intel Xeon).", "HSE06 single point, 4 runs (170 atoms): 487 to 845 s each on 16 vCPUs (AMD EPYC, Intel Xeon)."]}